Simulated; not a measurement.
{"formula": "WCo3", "space_group": "P6_3/mmc", "property": "magnetic moments under pressure", "method": {"name": "r²SCAN, from cells of slightly less and more volume with the shape and atoms relaxed, at 0 K", "program": "dft", "known_error": "In our tests of r²SCAN on three strongly magnetic metals, the net moment's fall with pressure was within 12% of the measured one in two of them, but three times too small in YFe₂, and in 29 crystals whose d ln m/d ln V was 1 or more, another meta-GGA found no magnetic order in half, and typically differed by a factor of two in the rest."}, "notes": ["The values leave out spin–orbit coupling.", "The remaining notes are on the crystal's structure and ground state.", "r²SCAN puts the magnetic metals Cr, Fe and Co too low in energy beside many of their compounds, so one that has been made can seem unstable, most of all where that element is among its competing phases.", "A non-collinear magnetic order, of which none was calculated, may be lower.", "r²SCAN can give a metal moments that are too large, or that the real one lacks, and can choose the wrong order."], "caution": "The crystal's structure or ground state is in some doubt; see the notes after the results.", "values": {"log_moment_slope_with_log_volume": 2.78, "hydrostatic_bulk_modulus_GPa": 250}, "structure": {"cell": {"a": 5.071, "c": 4.131}, "sites": [["W", "2c", "1/3", "2/3", 0.25], ["Co", "6h", 0.8373, 0.6746, 0.25]], "relaxed_in": "r²SCAN", "starting_structure": "a measured one from the Crystallography Open Database"}, "ground_state": {"method": "r²SCAN", "program": "dft", "energy_above_hull_meV_per_atom": 88, "magnetic_order": "antiferromagnetic"}, "notes_on_the_results": {"notes": ["With 2% less and more volume (steps of 0.02 in ln V), and the shape and atoms relaxed, in the same magnetic order, the pressure changes by +5.25 and −4.77 GPa, which is a bulk modulus of 250 GPa. Each 1% of volume changes a by 0.33%, as a mean over directions in its plane, and c by 0.35%.", "The integral of the spin density's size, which is 0.97 μB per atom, changes by −5.68% when squeezed and by +5.45% when stretched, so d ln m/d ln V is 2.78.", "The remaining notes are on the crystal's structure and ground state.", "Learned potentials relaxed some other structures of this formula and put them higher, and DFT didn't calculate them, so one may still be lower.", "In its magnetic order, a distortion strains the crystal by up to 0.6% and shifts atoms by up to 0.01 Å, which is averaged out in the structure that is given."]}, "run_times": {"this_property": ["r²SCAN relaxation in a fixed cell, 6 runs (16 atoms, 448 k-points, spin-polarised): from 66 s to 2.7 min (both of those: 3 steps) on 16 vCPUs (AMD EPYC), summing to 11 min."]}}